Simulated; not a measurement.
{"formula": "Y2Cr2Ni15", "space_group": "R-3m", "property": "orbital make-up of the electronic states", "method": {"name": "r²SCAN, with Löwdin's projections of the states", "program": "our DFT code", "known_error": "In our tests on 61 crystals, our DFT code and VASP agreed within 0.05 eV on a centre and 1 point on a share nine times in ten, but another choice of orbitals often changes a share by 10 to 60% of itself, and typically moves a centre by 0.1 eV, or by 0.3 for an early metal's d and 0.7 for a metal's p."}, "notes": ["Our DFT code projects the states on free atoms' orbitals, made orthogonal by Löwdin's method, and our own script averages over energy, so counts and shares are approximate.", "A shell's centre is the mean energy of the middle 80% of its filled states, over all its element's atoms, and its marks are the means around their 10% and 90% points. Its count includes its share of the bonds, so a formally empty shell has one too.", "Energies are from the Fermi level, and states are counted down to −12 eV, or −17 for Y 4d and Cr 3d. A shell may have gaps between its marks, so its centre is a mean and needn't be a level. Weight in a distant band can pull a mark far out, and the centre too.", "Densities of states are of both spins, and are converged to about 5%, except beside narrow peaks and in dips. Those at the Fermi level are averaged over about 0.1 eV, so beside a steep edge they take in its tail.", "The rest of the states lies in shells that aren't named, such as most elements' outer s, or in no orbital, as between the atoms. Most metals' empty p shells aren't projected on, so their neighbours' counts and shares take in part of that weight.", "The d shell of Y is wide enough to take in part of the neighbours' states, so its weight in the filled states and at the Fermi level can be too high.", "The remaining notes are on the crystal's structure and ground state.", "r²SCAN puts the magnetic metals Cr, Fe and Co too low in energy beside many of their compounds, so one that has been made can seem unstable, most of all where that element is among its competing phases.", "r²SCAN can give a metal moments that are too large, or that the real one lacks, and can choose the wrong order."], "caution": "The crystal's structure or ground state is in some doubt; see the notes after the results.", "structure": {"cell": {"a": 8.25, "c": 12.078}, "sites": [["Y", "6c", 0, 0, 0.344], ["Cr", "6c", 0, 0, 0.0913], ["Ni", "9d", 0.5, 0, 0.5], ["Ni", "18f", 0.3006, 0, 0], ["Ni", "18h", 0.1666, 0.8334, 0.1763]], "relaxed_in": "r²SCAN", "starting_structure": "a calculated one from the Alexandria database"}, "values": {"filled_shells": {"Y 4d": {"electrons_per_atom": 2.3, "centre_eV": -2.81, "lower_mark_eV": -5.1, "upper_mark_eV": -0.9}, "Cr 3d": {"electrons_per_atom": 5.1, "centre_eV": -2.26, "lower_mark_eV": -4.4, "upper_mark_eV": -0.5}, "Ni 3d": {"electrons_per_atom": 8.8, "centre_eV": -2.09, "lower_mark_eV": -3.8, "upper_mark_eV": -0.6}}, "states_at_the_fermi_level_per_eV_per_atom": 0.97, "mean_states_per_eV_per_atom_in_ranges_from_the_fermi_level": {"−1.5 to 0 eV": 1.88, "−0.3 to 0 eV": 1.07, "0 to 0.3 eV": 0.85, "0 to 1.5 eV": 0.63}, "shares_at_the_fermi_level_percent": {"Ni 3d": 78, "Cr 3d": 9, "Y 4d": 3, "the rest": 10}, "states_at_the_fermi_level_per_eV_per_atom_of_its_element": {"Y 4d": 0.27, "Cr 3d": 0.84, "Ni 3d": 0.96}}, "ground_state": {"method": "r²SCAN", "program": "our DFT code", "energy_above_hull_meV_per_atom": 17, "magnetic_order": "ferrimagnetic"}, "notes_on_the_results": {"notes": ["Within 1.5 eV of the Fermi level the density of states, per eV and atom and averaged over about 0.1 eV, is highest (2.57) at −1.05 eV. Within 1.5 eV of the Fermi level it is lowest (0.44) at +0.95 eV.", "The remaining notes are on the crystal's structure and ground state.", "In its magnetic order, a distortion shifts atoms by up to 0.01 Å, which is averaged out in the structure that is given."]}, "run_times": {"this_property": ["Our DFT code, r²SCAN single point with density of states (38 atoms, 5×5×5 k-mesh, 10×10×10 k-mesh for the density of states, spin-polarised): 23 min on 16 vCPUs (Intel Xeon)."]}}